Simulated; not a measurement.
{"formula": "Y3Ag2Al7", "space_group": "R-3m", "property": "dilute substitutional solute", "of": {"solute": "W"}, "method": {"name": "r²SCAN supercell, relaxed in a fixed cell and corrected for its strain", "program": "dft", "known_error": "In pure non-magnetic metals, plain r²SCAN missed 22 measured heats of solution by 0.13 eV on average and up to 0.5, 32 changes of volume by 0.6 Å³ and up to 3.8, with transition metals' the worst, and 18 bindings with a vacancy by 0.07 eV and up to 0.2, and all three heats at saturation were 0.3 to 0.7 eV too high; no compound was checked."}, "notes": ["One atom of W took the place of one of Al or Y or Ag in a supercell of 48 atoms that repeats every 10.8 Å, and the atoms were relaxed in the fixed cell. Each of five unlike sites was calculated.", "An element's sites are numbered in the order in which the structure lists them."], "caution": "Some of these results are doubtful; see the notes after them.", "values": {"replaces": "Al", "site": ["Al", "3b", 0, 0, 0.5], "heat_of_solution_from_its_element_eV": 1.07, "chemical_potential_of_the_replaced_atom_for_that_heat_from_its_element_eV": -0.44, "heat_of_solution_at_saturation_eV": 1.07, "change_of_volume_Å3_per_solute_atom": 1.6}, "structure": {"cell": {"a": 5.536, "c": 26.249}, "sites": [["Y", "3a", 0, 0, 0], ["Y", "6c", 0, 0, 0.1423], ["Ag", "6c", 0, 0, 0.3356], ["Al", "3b", 0, 0, 0.5], ["Al", "18h", 0.1631, 0.8369, 0.2501]], "relaxed_in": "r²SCAN", "starting_structure": "a calculated one from the Materials Cloud three-dimensional crystals database, as copied in the data set Massive Atomic Diversity"}, "ground_state": {"method": "r²SCAN", "program": "dft", "energy_above_hull_meV_per_atom": 0, "magnetic_order": "none"}, "notes_on_the_results": {"notes": ["Its heat of solution on Al1 is 1.07 eV, counted from bcc W (space group Im-3m). That is for the growth of the host that favours the solute most, with a chemical potential, counted from the element at 0 K, of −0.44 eV for Al, in equilibrium with solid YAl₂ from the Materials Project and solid Y₂Ag₄Al₃ from our own calculations. The heat would be 1.13 eV on Y2, 1.88 eV on Ag, 1.94 eV on Al2 and 3.33 eV on Y1, in the growth that favours each. So those differences needn't be site preferences. The W prefers the site of Al1 to that of Ag by 0.96 eV where the host is grown poorest in Al, the site of Y2 to that of Al1 by 0.38 eV where it is poorest in Y, and the site of Al1 to that of Y2 by 0.19 eV where it is poorest in Ag. None of the compounds of W that were calculated would form first in that growth, so the heat at saturation is the same. The higher the heat at saturation, the less dissolves.", "With the W on Al1, relaxing moves the nearest atoms: 6 Al by 0.06 Å inwards; 6 Y by 0.03 Å inwards. The W stays on the site, and as nearest neighbours has 6 Al at 2.68 Å and 6 Y at 3.23 Å. By the cell's stress and the host's bulk modulus, each atom of W would swell the crystal by 1.6 Å³, or 8% of a mean atom's volume. The W has next to no moment.", "On Y2 the W would change the volume by −19.9 Å³, has next to no moment, and has 12 Al at 3.02 to 3.29 Å and 4 Y at 3.38 to 3.43 Å. On Ag it would change the volume by +2.2 Å³, has a moment of 0.76 μB, and has 6 Al at 2.66 Å, 3 Y at 3.15 Å and 3 Ag at 3.20 Å. On Al2 it would change the volume by +3.6 Å³, has next to no moment, and has 5 Al at 2.62 to 2.72 Å, 2 Ag at 2.83 to 2.88 Å and 3 Y at 3.10 Å. On Y1 it would change the volume by −6.7 Å³, ends 1.06 Å off the site, has next to no moment, and has 1 Y at 2.79 Å, 6 Al at 2.93 Å and 6 Ag at 3.16 to 3.20 Å.", "No site between the atoms was calculated. Each cell was relaxed again after the W had been pushed 0.3 Å off its place, so that no symmetry could hold it. That lowered the cell's energy by 0.95 eV for the lone W on Y1, and the results above are for that form. A lower form may still have been missed. Zero-point motion and the entropy of vibrations are left out."]}, "run_times": {"this_property": ["Choice of a supercell: 3 s on 16 vCPUs (AMD EPYC).", "r²SCAN single point (12 atoms, 784 k-points): 12 s on 16 vCPUs (AMD EPYC).", "r²SCAN single point, 14 runs: from 7 s (12 atoms, 784 k-points) to 1.9 min (48 atoms, 196 k-points, spin-polarised) on 16 vCPUs (AMD EPYC), summing to 11 min.", "r²SCAN relaxation in a fixed cell, 19 runs (48 atoms, 16 k-points): from 10 s (4 steps) to 2.4 min (spin-polarised, 10 steps) on 16 vCPUs (AMD EPYC), summing to 12 min.", "Together these used 6.1 vCPU-hours.", "Its runs, timed or not, include those on the perfect crystal, but not any shared ones behind its elements' energies and its competing phases."]}}